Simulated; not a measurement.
{"formula": "LaRuGe", "space_group": "I4/mmm", "property": "Bader charges", "method": {"name": "r²SCAN, with Bader's analysis of the density", "program": "our DFT code", "known_error": "In our tests on over 100 crystals, our DFT code's and VASP's mean charges of an element differed by 0.01 e in the median, and by about 0.3 e at most, in perchlorates, where our DFT code's match a calculation with all the electrons."}, "notes": ["A Bader charge is not an oxidation state: in a salt it's usually smaller, and in an alloy it also counts how the atoms share the space.", "Our own script averages the atoms' charges, and gives any maximum of the density on a bond between two like atoms of a non-metal or metalloid to those atoms.", "Electrons between the atoms, as in an electride, count as an atom's unless the density has a maximum there."], "values": {"mean_charges_e": {"La": 1.38, "Ru": -0.64, "Ge": -0.74}, "mean_basin_volumes_Å3": {"La": 24.6, "Ru": 18.4, "Ge": 24.2}}, "structure": {"cell": {"a": 4.334, "c": 14.327}, "sites": [["La", "4e", 0, 0, 0.1446], ["Ru", "4c", 0, 0.5, 0], ["Ge", "4e", 0, 0, 0.3998]], "relaxed_in": "r²SCAN", "starting_structure": "a calculated one from the Alexandria database"}, "ground_state": {"method": "r²SCAN", "program": "our DFT code", "energy_above_hull_meV_per_atom": 0, "magnetic_order": "none"}, "run_times": {"this_property": ["Our DFT code, r²SCAN single point with Bader charges (6 atoms, 800 k-points): 24 s on 4 vCPUs (AMD EPYC)."]}}